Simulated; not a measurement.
{"title": "A matched pair for the selective deposition of HfO₂: HfCl₄, with no inhibitor, on oxidised Co and on SiO₂", "precursor": "HfCl₄ [hafnium tetrachloride]", "series": ["Selective deposition: HfCl₄ [hafnium tetrachloride], with no inhibitor, on two surfaces. The first is each member in turn, and the second is amorphous SiO₂ with 4.1 OH per nm²", "Selective deposition: each precursor, with no inhibitor, on two surfaces. The first is wurtzite CoO(0001) with 5.7 bridging OH per nm² (a model of cobalt's native oxide), and the second is amorphous SiO₂ with 4.1 OH per nm²"], "method": "Plane-wave PAW DFT, on periodic slabs. Learned potentials quenched any glass and proposed the poses and paths, and r²SCAN+rVV10 refined the lowest, so it gives the structures, bond lengths and charges. The other functionals' energies are single points on those structures, with hybrids only where the slab has a gap. A lower pose or path may exist, and only a few sorts of first reaction were searched.", "known_errors": "Such calculations failed our test of whether they predict a measured selectivity. A kinetic rule, which we fixed beforehand, turned their energies into a call of growth on one surface, on the other, or with no selectivity. It was right for 22 of 50 published cases (44%), where always saying “no selectivity” is right for 25. Of the 25 selective cases it got 6 and had 3 backwards, and it called 9 of the other 25 selective. Where all the functionals agreed it was right for 19 of 38. On 24 further cases it got 11, as does that same guess. This tests the slabs, the energies and that rule together, and says nothing of any one energy's accuracy. The simpler comparisons of rates that are given here weren't tested themselves, and neither they nor the methods' agreement should be read as a forecast of whether or where a film grows. Each surface is one small, ideal patch, which is taken to stay as it is. A rate is that of the most reactive site that was found, however scarce, so a face with few such sites can seem as reactive as one with many. Steps, grain boundaries, dirt, later reactions, the precursor's decomposition in the gas and the growth of nuclei are left out, so a ratio of first steps' rates isn't a film's selectivity. This method's transition states missed our check against measurements: r²SCAN+rVV10 put 18 of 19, mostly of small molecules on silicon and metals, lower against the gas than experiments do, and was off by 0.38 eV on average (76% of their mean size, or 3.7 decades in a rate at 250 °C), and rev-vdW-DF2 by 0.30 eV (59%). A second check judged r²SCAN+rVV10's mean errors by pass marks that we fixed beforehand. Its measurements are mostly of small molecules, and its desorptions mostly of weakly bound ones, near 200 K. The 55 free-energy barriers to desorption from metals were 22% off, mostly too high, which passes, but is no better than guessing one value for all (rev-vdW-DF2 was 30% off, mostly too low, and misses). Without Au and Ag r²SCAN+rVV10's error is 32%, which would miss. The 31 on bare oxides and graphite were 18% off, which passes (rev-vdW-DF2 was 29% off, and misses). The 20 prefactors of desorption were 1.5 decades off, mostly too high, which only just passes, but is no better than guessing one value for all. The 16 free-energy barriers to a first reaction on metals were 26% off, mostly too low, which misses (rev-vdW-DF2 was 26% off, mostly too low, and misses). The 14 free-energy barriers to a layer's decomposition on metals were 51% off, mostly too high, which misses, and is no better than guessing one value for all (rev-vdW-DF2 was 50% off, and misses). The worst was four times too high, in a perfect layer that left its fragments no free site, and 3 more layers gave no value. The 10 chances that a precursor reacts at a collision were 4.2 decades off, too high in 8, which misses, and is no better than guessing one value for all (rev-vdW-DF2 was 4.0 decades off, too high in 8, and misses). About half of those references are our estimates from the dose that saturates a face, whereas the calculation is for its best site. The 12 chances that H₂ or CH₄ reacts at a collision with a metal were 1.6 decades off, too high in 12, which passes (rev-vdW-DF2 was 1.0 decades off, too high in 10, and passes). The 43 full layers' densities were 27% off, which misses. On metals the outcome was right for 42 of 43 molecules that react on heating, and 18 of 27 that leave whole, which misses. Another 5 of its slowest cases hadn't ended. No rate was checked for a precursor of Mo, Ru or Hf, on a native oxide, or for any precursor on a layer. On the cobalt oxide, rev-vdW-DF2 and optB88-vdW nearly close the slab's gap (to 0.1 and 0.2 eV, against 0.9 in r²SCAN+rVV10 and 2.6 in HSE06-D3(BJ)), so their values there deserve less trust. For two layers' loss by heat they put the products 0.4 to 1.1 eV (18 to 36%) below r²SCAN+rVV10's, where HSE06-D3(BJ) put them 0.3 eV above. The SiO₂ slab isn't in its lowest form. The values here count from the slab as it was prepared, unless they say otherwise.", "definitions": "Energies are electronic ones, in eV, with no zero-point term. A binding energy, a top and a reaction energy count from the surface and the molecule apart, and are negative where they lie lower. A reaction's top is its highest saddle, or what stands in for one, and its products may lie higher still. Its barrier is that top above the whole molecule's bound state, as it's given. No barrier was searched between that state and the gas or a path's start, so the desorption barrier is taken as the binding's size. A reaction's values are those of the site where its path was followed, and its product may lie lower at another. A table of the fastest reaction's rates takes each method's own fastest at each temperature. A star marks what is bound to the surface, and ·H a molecule or ligand that has taken up a hydrogen.", "rates": {"about": "Rates are by transition-state theory, from each named method's energies on r²SCAN+rVV10's structures, with a value for each temperature. The spread is the range of the methods' logarithms. rev-vdW-DF2 and optB88-vdW are close kin, so their agreement shows little. Gases are ideal, with their translation, rigid rotation, symmetry number and spin. Calculated vibrations are r²SCAN+rVV10's harmonic ones, of the whole molecule and of the surface's light atoms that it engages. A small imaginary one counts as real, and any under 50 cm⁻¹ is raised to that. Estimated vibrations come from a rule of ours, which turns a gas's rigid motions into soft vibrations and is fitted to calculated ones, so their prefactors are only typical ones. On 919 calculated states, most of them outside that fit, it misses the free energy's thermal part by 12% on average (about 13-fold in a rate at 280 °C), and by far more with bulky ligands, so it's shifted to match a like calculated state where there is one. Every site is taken to cover 0.2 nm², to match the calculated one, to ignore its neighbours and to trap each molecule that strikes it while it's empty. Desorption follows from that by detailed balance. “At once” marks a constant over kT/h, about 10¹³ s⁻¹, where this theory fails and no spread is given. A reaction's rate is how fast an unreacted site is converted for good, if that were its only reaction. A product can fall back until its by-product leaves, or until a further step uses it up, which is assumed to take a second. Only the time that a site spends unreacted is counted, so a rate can exceed that step's. The rate includes the wait for a molecule, so it can't exceed the collisions, and methods that all reach that limit may still differ on the barrier. Tunnelling, other conformers and a weakly bound molecule's free gliding are left out, so the spread isn't the whole error. These are single steps on an ideal face, and not rates of growth.", "celsius": [150, 250, 350], "pressures_Pa": {"precursor": 10}}, "surfaces": {"oxidised Co": {"is": "wurtzite CoO(0001) with 5.7 bridging OH per nm² (a model of cobalt's native oxide)", "note": "A real native oxide is disordered, has the metal beneath it, and is closer to Co(OH)₂ and rock-salt CoO, whose Co has six bonds. Wurtzite stands in for those because a rock-salt slab had several orbital states within about 0.1 eV, between which repeated runs differed. No Hubbard U is applied to Co.", "slab's_band_edges_from_the_vacuum_eV": {"r²SCAN+rVV10": {"highest_filled": -4.19, "lowest_empty": -3.25}, "HSE06-D3(BJ)": {"highest_filled": -5.26, "lowest_empty": -2.65}}}, "SiO₂": {"is": "amorphous SiO₂ with 4.1 OH per nm²", "note": "This is one patch of 1.5 nm² of one glass, whose sites differ from each other and from other patches'. It has strained small rings, and hollows about 5 Å deep.", "slab's_band_edges_from_the_vacuum_eV": {"r²SCAN+rVV10": {"highest_filled": -8.15, "lowest_empty": -1.93}, "HSE06-D3(BJ)": {"highest_filled": -9.09, "lowest_empty": -1.75}}}}, "precursor_on_the_clean_surfaces": {"SiO₂": {"cell": "1.45 nm², 101 atoms before the gas, 1×1 k-points and 540 eV", "whole_molecule": {"held_by": "2 bonds between its Hf and the face's O and 2 hydrogen bonds between its Cl and the face's H", "shortest_distances_Å": {"its Hf to the face's O": 2.32, "its Cl to the face's H": 2.36}, "its_most_stretched_bond": "Hf–Cl, by 6%", "bader_charge_of_the_bound_molecule_e": -0.04, "binding_energy_eV": {"r²SCAN+rVV10": -1.32, "rev-vdW-DF2": -1.03, "optB88-vdW": -1.28, "HSE06-D3(BJ)": -1.36, "ωB97M-V": -1.44, "spread": "0.41 eV (31%)"}, "vibrations": "calculated", "desorption": {"log10_prefactor_per_second_at_250_C": 17.4, "log10_rate_constant_per_second": {"r²SCAN+rVV10": [3.0, 5.7, 7.6], "rev-vdW-DF2": [6.4, 8.5, 9.9], "optB88-vdW": [3.5, 6.2, 8.0], "HSE06-D3(BJ)": [2.5, 5.4, 7.3], "ωB97M-V": [1.6, 4.6, 6.7], "spread": [4.8, 3.9, 3.2]}}}, "fastest_reaction_by_r²SCAN+rVV10_at_250_C": {"equation": "O–H* + HfCl₄ → O–HfCl₃* + HCl", "sort": "exchange of its Cl with the face's O–H", "lengths_at_its_top_Å": {"O–H, parting": 1.39, "H–Cl, forming": 1.43, "Hf–O, forming": 2.1}, "barrier_eV": {"r²SCAN+rVV10": 0.59, "rev-vdW-DF2": 0.57, "optB88-vdW": 0.59, "HSE06-D3(BJ)": 0.63, "ωB97M-V": 0.72, "spread": "0.15 eV (25%)"}, "top_eV": {"r²SCAN+rVV10": -0.73, "rev-vdW-DF2": -0.47, "optB88-vdW": -0.69, "HSE06-D3(BJ)": -0.73, "ωB97M-V": -0.72, "spread": "0.26 eV (36%)"}, "reaction_energy_with_the_by_product_in_the_gas_eV": {"r²SCAN+rVV10": -0.56, "rev-vdW-DF2": -0.43, "optB88-vdW": -0.59, "HSE06-D3(BJ)": -0.66, "ωB97M-V": -0.67, "spread": "0.24 eV (43%)"}, "desorption_barrier_of_the_by_product_eV": {"r²SCAN+rVV10": 0.5, "rev-vdW-DF2": 0.4, "optB88-vdW": 0.49, "HSE06-D3(BJ)": 0.43, "ωB97M-V": 0.49, "spread": "0.10 eV (20%)"}, "vibrations": "calculated", "log10_prefactor_per_second_at_250_C": 12.5}, "log10_rate_of_the_fastest_reaction_per_site_per_second": {"r²SCAN+rVV10": [4.2, 4.1, 4.0], "rev-vdW-DF2": [4.1, 3.7, 3.1], "optB88-vdW": [4.2, 4.1, 4.0], "HSE06-D3(BJ)": [4.2, 4.1, 4.0], "ωB97M-V": [4.1, 4.1, 4.0], "spread": [0.1, 0.4, 0.9]}}}, "comparison": {"about": "These are calculated steps on ideal slabs, and no forecast of whether or where a film grows, even where the methods agree. A rule that we built on such steps called 22 of 50 published cases of selective deposition rightly (44%), where always saying “no selectivity” gets 25. What follows comes from the same states as the rates above. The precursor's uptake is how often an empty site gains it for at least a second. Where the bound molecule stays that long, every collision is assumed to count, less any that a calculated saddle before that state turns back. Otherwise it's the collisions times the chance of its likeliest reaction that leaves its central atom there. It has a range where a product can fall back or carry that atom off, or where the whole molecule, if it ignored its neighbours, would fill most sites but leaves within a second, as the further step that uses that state up takes a second or no time. Where r²SCAN+rVV10 has a by-product leave within that second, its calculated exit is the further step, and gives no range.", "log10_of_the_precursor's_uptake_on_oxidised Co_over_that_on_SiO₂": {"r²SCAN+rVV10": [0.0, 0.0, 0.0], "rev-vdW-DF2": [0.1, 0.4, 1.0], "optB88-vdW": [0.0, 0.0, 0.1], "HSE06-D3(BJ)": [0.0, 0.0, 0.0], "spread": [0.1, 0.4, 1.0]}, "at_250_C": "By r²SCAN+rVV10, on oxidised Co the precursor binds by 3.0 eV and stays, and is assumed to be taken up at every collision, which is an upper limit, as any barrier on its way in is left out. On oxidised Co the face has to rearrange to reach its bound state. On SiO₂ the precursor is taken up by reacting (O–H* + HfCl₄ → O–HfCl₃* + HCl), at about 10^4 s⁻¹. Its calculated uptake is within tenfold on the two by all 4 methods. It's over 1 s⁻¹ on both by all 4 methods."}, "run_times": {"about": "Measured hours of all the calculations that this pair draws on, most of which other records share. A card is a GPU.", "programs": ["dft", "dft", "PET-MAD-S 1.6.0", "PET-OMat-S 1.0.0", "simple-dftd3 1.7"], "r²SCAN+rVV10": {"core_hours": 135.93, "card_hours": 2.37}, "rev-vdW-DF2": {"core_hours": 12.73}, "optB88-vdW": {"core_hours": 17.41}, "HSE06-D3(BJ)": {"core_hours": 0.13, "card_hours": 0.21}, "ωB97M-V": {"core_hours": 0.2, "card_hours": 0.05}, "searches, and other runs": {"core_hours": 102.57, "card_hours": 0.13}}}